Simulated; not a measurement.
{"material": "amorphous SiO₂/largely crystalline HfO₂ with an oxide layer of 75% Pm and 25% Eu", "family": "dipole layers between amorphous silica and largely crystalline hafnia", "design": {"dopant": "Eu", "codopant": "Pm", "share": 75}, "added_cations_1e14_per_cm2": {"Eu": 1.81, "Pm": 5.44}, "method": "Learned potentials made this structure. NEP89 quenched the two films, and PET-MAD relaxed them, and then, with every mass set to 25 u, melted the middle of the stack at 5000 K, held it at 3200 K for 4.5 ps, cooled it to 1400 K in 9 ps and then to 100 K, and relaxed it. r²SCAN in VASP at 420 eV (PAW, Γ point, dipole correction) then relaxed it for up to 12 steps, towards 0.12 eV/Å. Atoms tagged 0 stayed where the potentials put them, and those tagged 2 moved as one body. A threshold shift is the vacuum step of a blank, which is the same stack with a layer of HfO₂, less this stack's. The learned potential is poor for open 4f shells, so it melted Y in place of Eu, and only the DFT relaxation tells the two apart. There Eu is trivalent, with its 4f electrons held in the core, so their levels are left out of the gap. The learned potential is poor for open 4f shells, so it melted La in place of Pm, and only the DFT relaxation tells the two apart. There Pm is trivalent, with its 4f electrons held in the core, so their levels are left out of the gap. Our DFT code has no PAW file of Eu, Gd or Yb with 4f in the core, so VASP calculated these cells. The undoped ones are our DFT code's.", "check_against_measurements": "This method missed its check: for six elements, differences between mean shifts were 0.32 V off, where 0.25 was allowed and predicting no change gives 0.44. That supports a large change's direction, and not its size. The other quantities are unchecked. No measured shift was compared for Eu. No measured shift was compared for Pm.", "limits": "There is no silicon channel, gate metal or fixed charge, and the layer was put at the interface by hand. The potentials have no explicit long-range electrostatics. PET-MAD's energies favour large dipoles more than r²SCAN's do, so it probably exaggerates differences between layers. The slab's free faces can set its gap. The melt's height is fixed by an assumed volume for each oxide, which the added thickness mostly repeats.", "note": "This is one small glass. Its step scatters from glass to glass by 0.6 to 1.2 V, depending on the layer, so only the mean of many is a prediction. A state's shares are of its weight inside VASP's PAW spheres, and another division would give other shares.", "caution": "Some of these results are doubtful; see the notes after them.", "zero_of_the_shifts": "The blank only adds HfO₂ to HfO₂, which should shift nothing, yet its vacuum step lies 0.26 ± 0.05 V from that of the stack with no layer, for an unknown cause. So the zero of these shifts is unsure by about that much, and those from the blank were mostly more negative than the measured ones.", "threshold_shift_of_all_cells_V": {"mean": -0.5, "standard_error": 0.063, "cells": 128, "mean_from_the_stack_with_no_layer": -0.236}, "r2SCAN": {"vacuum_step_hafnia_less_silica_eV": -1.287, "slab_gap_eV": 4.001, "highest_filled_state_shares": {"O": 0.91, "Si": 0.0, "Hf": 0.06, "Pm": 0.02, "Eu": 0.01}, "lowest_empty_state_shares": {"O": 0.17, "Si": 0.0, "Hf": 0.83, "Pm": 0.0, "Eu": 0.01}, "threshold_shift_V": -0.238, "largest_force_left_eV_per_angstrom": 0.372, "dopants": {"Eu": {"effective_coordination_number": 5.53, "oxygen_bond_angstrom": 2.333, "share_of_its_oxygens_on_Si": 0.09, "share_of_its_oxygens_on_Hf": 0.91}, "Pm": {"effective_coordination_number": 4.88, "oxygen_bond_angstrom": 2.35, "share_of_its_oxygens_on_Si": 0.5, "share_of_its_oxygens_on_Hf": 0.58}}, "Si_O_Si_bridges": 42, "oxygens_on_one_Si": 12, "O_O_bonds": 0}, "structure_from_the_learned_potentials": {"cell_angstrom": [10.5, 10.5, 29.0], "elements": "O Si Si O O O Si O O O O Si O Si Si O Si Si O O O Si Si O O O O O O O O O Si O O O Si Si O O O Si O O O O Si O Si O Si O O O O Si O O Si Si O O Si Si O O Si O Si O O O Hf O O Hf O O Hf O O O Hf Hf Hf O O Hf O O Hf O O Hf O O O Hf O O O O O O Hf Hf O O O O O O O O O O O Hf Hf O O O O O O Hf Hf O O Hf O O Hf Hf Hf O O O O Hf O Hf Hf Hf Pm Pm Pm O O O Pm O O O O Eu O Pm O O Pm O O Eu", "tags": "11011110011110101111101110110111100101000000001100000110011111001001000012212211222112212211122211111112211121121222122111212212221122222111122111111111111111111111", "positions_angstrom": [[1.64, 2.712, 9.423], [1.992, 8.461, 9.235], [0.545, 3.571, 8.631], [0.568, 2.555, 11.864], [10.211, 4.325, 9.76], [8.462, 5.013, 11.663], [7.36, 1.222, 12.646], [4.433, 6.752, 5.044], [5.133, 9.379, 5.54], [8.496, 9.205, 10.304], [4.83, 5.49, 9.302], [9.57, 5.528, 10.567], [7.595, 5.192, 15.144], [8.955, 9.348, 6.681], [7.009, 9.028, 11.013], [5.259, 4.156, 5.1], [4.399, 6.694, 15.618], [0.718, 7.668, 11.893], [5.628, 7.644, 15.108], [4.88, 0.992, 10.106], [5.992, 4.67, 12.406], [8.358, 6.497, 7.934], [3.653, 0.122, 10.775], [7.383, 2.506, 11.657], [2.794, 4.035, 11.514], [4.256, 7.725, 7.481], [8.887, 6.512, 9.464], [0.231, 6.168, 11.452], [6.817, 6.023, 7.858], [6.831, 10.326, 12.008], [0.786, 0.031, 12.746], [10.018, 8.157, 12.887], [5.973, 0.248, 9.196], [9.848, 2.943, 7.657], [9.446, 10.3, 7.895], [4.011, 9.708, 12.034], [4.066, 5.213, 5.478], [1.986, 2.745, 11.037], [5.896, 3.523, 7.51], [5.955, 1.586, 5.585], [10.474, 4.151, 5.367], [6.244, 3.152, 5.964], [1.408, 8.662, 7.718], [2.59, 8.597, 5.477], [10.284, 9.016, 5.755], [8.441, 7.936, 7.254], [7.117, 4.071, 11.427], [10.038, 0.784, 10.283], [6.064, 0.06, 6.198], [7.864, 3.404, 5.778], [1.165, 8.214, 6.184], [2.559, 4.74, 5.03], [1.379, 4.453, 7.534], [7.487, 0.858, 9.253], [2.71, 1.328, 11.303], [1.242, 4.994, 5.982], [0.971, 6.608, 6.013], [2.711, 6.926, 9.277], [10.426, 1.07, 11.844], [8.897, 0.024, 9.419], [6.004, 9.213, 9.743], [6.932, 4.155, 9.816], [9.262, 3.897, 6.442], [3.867, 6.323, 8.271], [2.973, 9.699, 9.586], [5.434, 0.229, 7.698], [4.122, 8.143, 5.883], [0.883, 8.417, 10.422], [6.134, 4.733, 8.572], [9.126, 5.378, 7.084], [7.634, 10.082, 6.041], [3.843, 5.244, 7.077], [4.072, 1.39, 16.989], [5.582, 7.635, 22.153], [5.58, 10.358, 21.959], [2.073, 10.475, 19.646], [9.081, 7.635, 22.151], [7.333, 5.149, 23.914], [8.677, 5.744, 16.745], [3.217, 3.094, 18.074], [9.084, 10.358, 21.96], [0.331, 2.708, 23.964], [9.081, 3.856, 23.541], [9.911, 4.37, 19.988], [9.784, 9.916, 14.137], [3.83, 5.149, 23.914], [9.079, 2.384, 22.151], [5.635, 6.028, 18.979], [3.83, 7.957, 23.966], [7.331, 2.707, 23.97], [8.906, 0.703, 19.785], [0.37, 0.968, 20.328], [9.411, 0.945, 15.303], [9.083, 9.105, 23.543], [0.332, 7.957, 23.966], [0.332, 10.4, 23.917], [9.415, 0.31, 17.966], [3.167, 3.434, 19.94], [2.16, 7.543, 12.622], [0.84, 9.692, 15.488], [10.471, 6.113, 15.909], [3.498, 1.463, 20.28], [7.268, 6.47, 20.27], [0.33, 5.15, 23.914], [2.082, 3.855, 23.541], [0.253, 1.001, 16.694], [9.597, 5.544, 18.526], [5.721, 8.017, 18.574], [7.331, 10.398, 23.917], [7.094, 4.823, 18.024], [7.063, 1.429, 20.275], [9.083, 5.109, 21.957], [5.316, 0.225, 18.318], [2.082, 10.358, 21.96], [5.582, 5.109, 21.958], [5.582, 2.384, 22.154], [5.975, 2.371, 17.07], [5.582, 3.856, 23.541], [7.331, 6.52, 22.441], [2.043, 6.371, 18.035], [8.139, 8.932, 14.682], [3.87, 6.244, 20.215], [2.082, 2.383, 22.152], [0.966, 8.792, 18.954], [3.831, 2.708, 23.967], [3.831, 1.269, 22.442], [6.703, 2.982, 18.788], [7.332, 7.957, 23.968], [2.08, 5.109, 21.958], [2.082, 9.105, 23.542], [1.212, 3.792, 19.744], [2.203, 0.57, 17.718], [0.33, 6.519, 22.44], [5.582, 9.105, 23.543], [0.33, 1.269, 22.441], [2.081, 7.635, 22.15], [3.831, 10.399, 23.918], [3.667, 2.683, 15.515], [3.47, 9.022, 19.939], [2.154, 7.252, 19.737], [5.177, 3.976, 19.588], [7.33, 1.269, 22.443], [3.831, 6.52, 22.44], [5.611, 9.571, 19.805], [7.817, 6.917, 13.574], [3.869, 5.879, 12.046], [2.141, 4.388, 16.437], [8.799, 2.865, 19.24], [7.732, 9.469, 19.745], [3.014, 7.605, 15.646], [3.034, 9.554, 14.024], [6.718, 7.65, 11.743], [6.662, 1.613, 14.006], [4.469, 10.404, 15.706], [8.356, 7.592, 17.293], [8.924, 7.622, 19.467], [4.12, 5.519, 14.48], [6.568, 9.35, 16.414], [4.711, 5.912, 17.03], [0.33, 6.529, 20.411], [5.794, 3.58, 14.902], [9.01, 0.896, 12.711], [0.56, 2.9, 16.616], [1.075, 7.789, 16.689]]}, "structure_after_r2SCAN": {"cell_angstrom": [10.5, 10.5, 29.0], "elements": "O Si Si O O O Si O O O O Si O Si Si O Si Si O O O Si Si O O O O O O O O O Si O O O Si Si O O O Si O O O O Si O Si O Si O O O O Si O O Si Si O O Si Si O O Si O Si O O O Hf O O Hf O O Hf O O O Hf Hf Hf O O Hf O O Hf O O Hf O O O Hf O O O O O O Hf Hf O O O O O O O O O O O Hf Hf O O O O O O Hf Hf O O Hf O O Hf Hf Hf O O O O Hf O Hf Hf Hf Pm Pm Pm O O O Pm O O O O Eu O Pm O O Pm O O Eu", "tags": "11011110011110101111101110110111100101000000001100000110011111001001000012212211222112212211122211111112211121121222122111212212221122222111122111111111111111111111", "positions_angstrom": [[1.646, 2.716, 9.412], [2.004, 8.449, 9.226], [0.545, 3.571, 8.631], [0.61, 2.5, 11.886], [10.151, 4.253, 9.758], [8.491, 5.048, 11.662], [7.436, 1.212, 12.588], [4.433, 6.752, 5.044], [5.133, 9.379, 5.54], [8.542, 9.216, 10.321], [4.825, 5.483, 9.309], [9.6, 5.512, 10.54], [7.85, 4.989, 14.886], [8.955, 9.348, 6.681], [7.049, 9.012, 11.014], [5.259, 4.156, 5.1], [4.52, 6.436, 15.389], [0.819, 7.551, 11.861], [5.801, 7.287, 14.82], [4.909, 0.969, 10.103], [6.035, 4.599, 12.389], [8.358, 6.497, 7.934], [3.676, 0.09, 10.743], [7.513, 2.495, 11.594], [2.816, 3.989, 11.483], [4.256, 7.725, 7.481], [8.922, 6.514, 9.454], [0.338, 6.081, 11.36], [6.817, 6.023, 7.858], [6.841, 10.338, 11.968], [0.83, -0.09, 12.634], [10.131, 7.97, 12.908], [5.996, 0.226, 9.19], [9.848, 2.943, 7.657], [9.446, 10.3, 7.895], [4.041, 9.676, 11.992], [4.066, 5.213, 5.478], [2.0, 2.705, 11.017], [5.896, 3.523, 7.51], [5.955, 1.586, 5.585], [10.474, 4.151, 5.367], [6.244, 3.152, 5.964], [1.408, 8.662, 7.718], [2.59, 8.597, 5.477], [10.284, 9.016, 5.755], [8.441, 7.936, 7.254], [7.185, 4.049, 11.406], [10.08, 0.801, 10.229], [6.064, 0.06, 6.198], [7.864, 3.404, 5.778], [1.165, 8.214, 6.184], [2.559, 4.74, 5.03], [1.379, 4.453, 7.534], [7.503, 0.85, 9.245], [2.714, 1.284, 11.244], [1.242, 4.994, 5.982], [0.971, 6.608, 6.013], [2.7, 6.906, 9.256], [10.482, 1.009, 11.795], [8.917, 0.027, 9.414], [6.059, 9.184, 9.725], [6.956, 4.174, 9.808], [9.262, 3.897, 6.442], [3.867, 6.323, 8.271], [3.008, 9.675, 9.544], [5.434, 0.229, 7.698], [4.122, 8.143, 5.883], [0.926, 8.394, 10.44], [6.134, 4.733, 8.572], [9.126, 5.378, 7.084], [7.634, 10.082, 6.041], [3.843, 5.244, 7.077], [4.288, 1.169, 16.693], [5.886, 7.231, 21.808], [5.884, 9.954, 21.615], [2.381, 10.101, 19.342], [9.385, 7.231, 21.807], [7.637, 4.745, 23.57], [9.174, 5.22, 16.365], [3.468, 2.819, 17.807], [9.388, 9.954, 21.616], [0.634, 2.304, 23.62], [9.385, 3.452, 23.197], [10.212, 3.923, 19.701], [9.839, 9.803, 14.022], [4.134, 4.745, 23.57], [9.383, 1.98, 21.807], [5.942, 5.641, 18.65], [4.134, 7.553, 23.622], [7.635, 2.303, 23.625], [9.196, 0.315, 19.485], [0.669, 0.568, 20.018], [9.63, 0.84, 15.179], [9.386, 8.701, 23.198], [0.636, 7.553, 23.621], [0.636, 9.996, 23.572], [9.765, -0.135, 17.718], [3.456, 3.087, 19.668], [2.285, 7.406, 12.556], [0.99, 9.496, 15.26], [10.948, 5.504, 15.56], [3.805, 1.096, 19.95], [7.534, 6.1, 19.938], [0.634, 4.746, 23.57], [2.386, 3.451, 23.196], [0.52, 0.772, 16.508], [9.821, 5.057, 18.252], [6.088, 7.657, 18.182], [7.635, 9.994, 23.572], [7.366, 4.457, 17.667], [7.324, 1.042, 19.938], [9.387, 4.705, 21.612], [5.599, -0.15, 17.935], [2.386, 9.954, 21.615], [5.886, 4.705, 21.614], [5.886, 1.98, 21.809], [6.154, 2.102, 16.787], [5.886, 3.452, 23.197], [7.635, 6.116, 22.096], [2.286, 6.028, 17.696], [8.161, 8.86, 14.538], [4.174, 5.864, 19.87], [2.386, 1.979, 21.807], [1.27, 8.426, 18.709], [4.135, 2.304, 23.623], [4.135, 0.865, 22.098], [6.992, 2.628, 18.47], [7.636, 7.553, 23.624], [2.384, 4.705, 21.614], [2.386, 8.701, 23.198], [1.499, 3.344, 19.505], [2.468, 0.288, 17.452], [0.634, 6.115, 22.096], [5.886, 8.701, 23.198], [0.634, 0.865, 22.097], [2.385, 7.231, 21.805], [4.135, 9.995, 23.573], [3.862, 2.463, 15.269], [3.804, 8.658, 19.58], [2.459, 6.885, 19.395], [5.489, 3.605, 19.274], [7.634, 0.865, 22.098], [4.135, 6.116, 22.096], [5.92, 9.221, 19.441], [7.89, 6.827, 13.504], [3.94, 5.71, 12.025], [2.376, 4.088, 16.181], [9.088, 2.438, 18.924], [8.003, 9.104, 19.444], [3.244, 7.463, 15.446], [3.031, 9.353, 13.892], [6.796, 7.63, 11.75], [6.77, 1.662, 13.942], [4.588, 10.157, 15.388], [9.123, 7.129, 16.821], [9.262, 7.242, 19.102], [4.123, 5.261, 14.297], [6.46, 9.071, 16.078], [4.928, 5.572, 16.728], [0.662, 6.111, 20.077], [5.944, 3.536, 14.839], [9.062, 0.802, 12.644], [0.752, 2.68, 16.51], [1.131, 7.45, 16.392]]}, "notes_on_the_results": {"known_limit": "Where our DFT code holds a lanthanide's 4f shell in the core, it uses pslibrary's PAW files with an added f projector. That projector was set by agreement with VASP, so a repeat in VASP isn't wholly independent. "}, "run_times": ["melt and quench of 2 cells with the learned potential PET-MAD, 64 runs (164 atoms): 1,916 to 7,999 s each on 4 vCPUs (AMD EPYC, Intel Xeon).", "r²SCAN relaxation in VASP, 128 runs (164 atoms): 861 to 7,116 s each on 16 vCPUs (AMD EPYC, Intel Xeon).", "HSE06 single point in VASP, 4 runs (164 atoms): 1,146 to 2,007 s each on 16 vCPUs (AMD EPYC)."]}